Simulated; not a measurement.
{"formula": "Hg2P2Se6", "space_group": "C2/c", "property": "point defect", "of": {"defect": "interstitial H"}, "method": {"name": "DD-RSH-CAM supercell at one k-point, with the atoms held where r²SCAN+rVV10 left them after a search in PBEsol, and corrected for its size", "program": "VASP 6.6.1, with our DFT code for the band gap and the permittivities, and pydefect 0.10.1 for the correction", "known_error": "Hydrogen's levels were 0.13 eV from measured ones on average in eight semiconductors."}, "notes": ["Charges from +1 to −1 were calculated, in a supercell of 60 atoms whose images lie 11.4 Å apart. There, at one mean-value k-point, away from Γ, VASP relaxed 13 defect structures with PBEsol, and then, with r²SCAN+rVV10, the best at each charge that the defect held. A relaxation stops, often at its first step in the second functional, once it is predicted to gain under 4 meV more in the first or 8 meV in the second, and that gain is counted. One that runs out of steps may have up to 50 meV left. The size correction (after Kumagai and Oba) uses a static permittivity taken as 7.7 to 17.9 by axis. In our DFT code's perturbation theory with r²SCAN a polar vibration is too near zero in frequency to fix the permittivity, and that vibration is taken as real and very soft.", "VASP then ran DD-RSH-CAM on four of the defect's structures and on the perfect cell, with the atoms held. Those are the states that were stable in r²SCAN or might become so, and the hybrid hasn't tested any other charge. The valence-band top is the perfect cell's highest level, moved by r²SCAN's step from its k-point to the true top, and the gap of 2.1 eV is DD-RSH-CAM's by our DFT code. These values leave out spin–orbit coupling, which narrows the ground state's gap by 0.04 eV. DD-RSH-CAM's share of exact exchange falls from 100% at short range to 12% at long range, which is the inverse of the crystal's electronic permittivity, and is half way between at 0.4 Å.", "Only its likeliest places were calculated, so a lower one may have been missed. Only the nearest neighbours are listed, so longer bonds may be left out.", "The remaining notes are on the crystal's structure and ground state.", "The gap in r²SCAN+rVV10 is typically 20 to 30% too narrow, by our tests."], "structure": {"cell": {"a": 6.572, "b": 11.445, "c": 13.691, "beta": 98.28}, "sites": [["Hg", "8f", 0.1765, 0.0918, 0.4393], ["P", "8f", 0.206, 0.2339, 0.9168], ["Se", "8f", 0.1188, 0.4186, 0.1227], ["Se", "8f", 0.1279, 0.1996, 0.6124], ["Se", "8f", 0.2142, 0.1096, 0.1583]], "relaxed_in": "r²SCAN+rVV10", "starting_structure": "a measured one from the Crystallography Open Database"}, "values": {"host_band_gap_eV": 2.14, "stable_charges": [1, -1], "transition_levels": [{"charges": "+1/-1", "above_valence_band_eV": 1.57, "below_conduction_band_eV": 0.57}]}, "ground_state": {"method": "r²SCAN+rVV10", "program": "our DFT code", "energy_above_hull_meV_per_atom": 0, "magnetic_order": "none"}, "notes_on_the_results": {"notes": ["As the Fermi level rises through the gap, the defect's charge goes from +1 to −1. (+1/−1) lies 1.57 eV above the valence-band top and 0.57 eV below the conduction-band bottom. It takes more than one electron at once (negative U), and there the charge 0 lies 0.42 eV higher.", "Counting from the valence-band top, the study from r²SCAN+rVV10's energies, in HSE06's gap of 1.9 eV, has (+1/−1) at 1.28 eV. That puts (+1/−1) 0.61 eV below HSE06's conduction-band bottom.", "At a charge of +1, it has 1 Se at 1.51 Å. At a charge of −1, it has 1 P at 1.39 Å, and one P atom has moved 1.0 Å towards it."]}, "run_times": {"this_property": ["Our DFT code, r²SCAN DFPT permittivity and Born charges with their ground state (20 atoms, 50 k-points, further k-points of its own for the field's response): 5.8 min on 16 vCPUs (Intel Xeon).", "Our DFT code, RPA@r²SCAN dielectric matrix at one q-point with its ground state (20 atoms, 3 k-points, 2,125 empty bands, 100 eV screening cutoff): 2.5 min on 16 vCPUs (Intel Xeon).", "Our DFT code, DD-RSH-CAM single point (20 atoms, 30 k-points): 5.2 min on 32 vCPUs (Intel Xeon).", "Our DFT code, DD-RSH-CAM's screened stand-in single point with band energies (20 atoms, 30 k-points, bands at 4 k-points): 7.0 min on 32 vCPUs (Intel Xeon).", "Our DFT code, r²SCAN single point (20 atoms, 24 k-points): 17 s on 4 vCPUs (AMD EPYC).", "Our DFT code, r²SCAN single point (20 atoms, 105 k-points): 13 s on 16 vCPUs (AMD EPYC).", "Our DFT code, r²SCAN single point with band energies, 3 runs (20 atoms): from 7 s (45 k-points, bands at 4 k-points) to 27 s (24 k-points, bands at 67 k-points) on 16 vCPUs, summing to 53 s.", "Our DFT code, r²SCAN single point with band energies, 2 runs (20 atoms, 24 k-points): 19 s (bands at 5 k-points) and 24 s (bands at 8 k-points) on 4 vCPUs (AMD EPYC).", "Our DFT code, HSE06 single point with band energies (20 atoms, 30 k-points, bands at 4 k-points): 3.0 min on 32 vCPUs (Intel Xeon).", "Our DFT code, r²SCAN DFPT Γ-point phonons, permittivity and Born charges with their ground state (20 atoms, 50 k-points, further k-points of its own for the field's response): 1.8 min on 16 vCPUs (AMD EPYC).", "pydefect, finite-size charge corrections, 31 runs: 1 to 5 s each on 4 vCPUs, summing to 94 s.", "Its runs, timed or not, include those on the perfect crystal, and the semilocal search for the defect's structures."]}}